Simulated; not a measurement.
{"formula": "CsCeSn2Cl8", "space_group": "P-1", "property": "magnetic ground state among collinear orders", "method": {"name": "r²SCAN+U (U = 1 eV on Ce)", "program": "dft", "known_error": "On oxides and halides of Ce and uranium we have tested it on only two measured magnets, which are too few to give its error."}, "notes": ["The moments are spins alone, and a site's is that within a sphere whose radius is about 0.4 of its atom's shortest bond.", "The values with spin–orbit coupling rest on a further run, with no atom moved and the spins started along c. All the others leave it out. A small change in Ce's spin doesn't show that the coupling matters little.", "The electrons with a U may settle in several states, and this is the lowest that a search found in this cell. The moment on Ce is the spin alone, without the orbital moment, which opposes the spin and is usually larger.", "In our tests on UO₂, CeO₂ and CeF₃, the gap in r²SCAN+U was about 1 to 3 eV too narrow (against the measured gaps in Chen and Kaltsoyannis, J. Phys. Chem. C 126, 11426, 2022; Lukens et al., Chemical Science, 2023; and Itoh et al., Journal of Luminescence, 2009)."], "caution": "Some of these results are doubtful; see the notes after them.", "values": {"magnetic_order": "ferromagnetic", "kind_of_order_is_decided_in_this_method": false, "net_moment_μB_per_formula_unit": 1.0, "magnetisation_T": 0.028, "site_moments_μB": {"Ce": 0.99}, "with_spin_orbit": {"sizes_of_spin_moments_μB": {"Ce": 0.98}, "net_spin_moment_μB_per_formula_unit": 0.99}, "without_it_on_the_same_k_points": {"sizes_of_spin_moments_μB": {"Ce": 0.99}, "net_spin_moment_μB_per_formula_unit": 1.0}}, "structure": {"cell": {"a": 6.235, "b": 6.822, "c": 9.828, "alpha": 82.29, "beta": 86.83, "gamma": 89.01}, "sites": [["Cs", "1a", 0, 0, 0], ["Ce", "1b", 0, 0, 0.5], ["Sn", "2i", 0.5079, 0.5036, 0.2545], ["Cl", "2i", 0.2348, 0.8369, 0.2994], ["Cl", "2i", 0.2619, 0.3405, 0.4618], ["Cl", "2i", 0.2689, 0.858, 0.7084], ["Cl", "2i", 0.2498, 0.4142, 0.0894]], "relaxed_in": "r²SCAN+U (U = 1 eV on Ce)", "starting_structure": "a calculated one from the Alexandria database"}, "ground_state": {"method": "r²SCAN+U", "program": "dft", "energy_above_hull_meV_per_atom": 64}, "notes_on_the_results": {"notes": ["The lowest orders that were compared lie within 1 meV per magnetic atom of each other, so in this method the crystal would order only below about 10 K, if at all, unless other pairs of spins couple more strongly.", "The magnetic order is undecided, since the lowest states are too close to rank with confidence. One of them has opposed spins and no net moment, and the values are for another.", "This is the lowest state found from nine collinear starts. With the full k-points, and relaxed only where that promised a gain, the best other state, in which the share of Ce–Ce pairs that are opposed is all at 6.23 Å, none at 6.82 Å and all at 9.83 Å, lies within 0.1 meV per Ce of it."]}}